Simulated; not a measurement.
{"formula": "Ba8Mn8O21", "space_group": "Pm", "property": "magnetic ordering temperature, exchange couplings and magnons", "method": {"name": "r²SCAN linear response, with a classical Monte Carlo", "program": "The DFT code and UppASD 6.0.2"}, "notes": ["These values belong to the calculated collinear order, which may well not be the real one, and another order would have others.", "The spins are turned slightly, with all the electrons free to relax, and the energy is mapped on E = −Σ J e·e over pairs of unit vectors, so a positive J favours parallel spins.", "The response leaves out the U with which the crystal was relaxed.", "The model leaves out anisotropy, which can hold a collinear order against a small gain.", "The Curie–Weiss temperature is much rougher than an ordering temperature, and can have the wrong sign where couplings compete.", "A coupling's neighbours are the number of such pairs that an atom of its first site has, on average.", "An element's sites are numbered as they come in the structure.", "The remaining notes are on the crystal's structure and ground state.", "In our tests on oxides, the gap in r²SCAN with a U missed measured ones by 0.5 eV on average, and was about as often too wide as too narrow.", "r²SCAN+U can choose the wrong magnetic order, or give one to a crystal that really has none."], "values": {"neel_temperature_K": null, "mean_field_temperature_K": null, "curie_weiss_temperature_K": -404, "model_keeps_the_order": false, "magnon_bandwidth_meV": null, "mean_spins_with_what_they_induce_μB": {"Mn1": 3.88, "Mn2": 2.86, "Mn3": 3.85, "Mn4": 3.78}, "chief_couplings": [{"pair": "Mn2–Mn2", "distance_Å": 2.59, "neighbours": 1, "spins": "opposed", "J_meV": -8.9}, {"pair": "Mn1–Mn1", "distance_Å": 2.61, "neighbours": 1, "spins": "opposed", "J_meV": -76.9}, {"pair": "Mn3–Mn3", "distance_Å": 2.64, "neighbours": 1, "spins": "opposed", "J_meV": -74.9}, {"pair": "Mn4–Mn4", "distance_Å": 2.72, "neighbours": 1, "spins": "opposed", "J_meV": -58.9}, {"pair": "Mn2–Mn4", "distance_Å": 3.84, "neighbours": 1, "spins": "opposed", "J_meV": -24.4}, {"pair": "Mn2–Mn4", "distance_Å": 3.87, "neighbours": 1, "spins": "opposed", "J_meV": -22.1}, {"pair": "Mn2–Mn3", "distance_Å": 3.87, "neighbours": 1, "spins": "opposed", "J_meV": -23.5}, {"pair": "Mn1–Mn3", "distance_Å": 3.88, "neighbours": 1, "spins": "parallel", "J_meV": -5.1}, {"pair": "Mn1–Mn3", "distance_Å": 3.88, "neighbours": 1, "spins": "parallel", "J_meV": 1.5}, {"pair": "Mn1–Mn3", "distance_Å": 5.71, "neighbours": 1, "spins": "opposed", "J_meV": -5.3}, {"pair": "Mn1–Mn3", "distance_Å": 5.71, "neighbours": 1, "spins": "opposed", "J_meV": -0.8}, {"pair": "Mn1–Mn4", "distance_Å": 3.9, "neighbours": 1, "spins": "parallel", "J_meV": -6.6}]}, "structure": {"cell": {"a": 5.688, "b": 9.361, "c": 9.896, "beta": 90.36}, "sites": [["Ba", "1a", 0, 0, 0], ["Ba", "1a", 0.4824, 0, 0.5004], ["Ba", "1b", 0.4953, 0.5, 0.8334], ["Ba", "1b", 0.9816, 0.5, 0.3304], ["Ba", "2c", 0.4821, 0.2624, 0.1687], ["Ba", "2c", 0.9828, 0.2202, 0.66], ["Mn", "2c", 0.0024, 0.1393, 0.3353], ["Mn", "2c", 0.4884, 0.1383, 0.833], ["Mn", "2c", 0.5044, 0.3591, 0.503], ["Mn", "2c", 0.987, 0.355, 0.9983], ["O", "1a", 0.2203, 0, 0.2588], ["O", "1a", 0.2698, 0, 0.7623], ["O", "1a", 0.4945, 0, 0.9781], ["O", "1a", 0.7032, 0, 0.7597], ["O", "1a", 0.9843, 0, 0.4801], ["O", "1b", 0.2043, 0.5, 0.054], ["O", "1b", 0.4827, 0.5, 0.3624], ["O", "1b", 0.7223, 0.5, 0.5842], ["O", "1b", 0.7691, 0.5, 0.0513], ["O", "2c", 0.2386, 0.2516, 0.9093], ["O", "2c", 0.2397, 0.2669, 0.4316], ["O", "2c", 0.4824, 0.2507, 0.672], ["O", "2c", 0.7378, 0.2512, 0.9085], ["O", "2c", 0.7373, 0.2344, 0.4048], ["O", "2c", 0.9803, 0.2407, 0.1699]], "relaxed_in": "r²SCAN+U (U = 1.7 eV on Mn)", "starting_structure": "a calculated one from the Materials Project"}, "ground_state": {"method": "r²SCAN+U", "program": "dft", "energy_above_hull_meV_per_atom": 0, "magnetic_order": "antiferromagnetic"}, "notes_on_the_results": {"notes": ["In this calculation it is an insulator. The moments on O11 (0.16 μB), O14 (0.17 μB) and O15 (0.19 μB) count as induced, and not as spins. Induced moments are by Hirshfeld's partitioning.", "All of one atom's couplings add up to: Mn1 +82.5, Mn2 +76.7, Mn3 +106, Mn4 +101 meV. In such a sum each counts as positive where it favours this order. The model fades them out between 7 and 14 Å, and each sum is of the faded ones, though the chief couplings are given whole. In the model, parallel spins lie 97 meV per spin above this order, with the structure held.", "Cooled in UppASD, the model ends in another collinear order, 2.3 meV per spin below this order. That gain is 4.7% of the cooled state's energy. In that state the Mn1–Mn4 pairs at 3.90 Å that are parallel in this order have a mean cosine of −1.00, and the Mn1–Mn4 pairs at 5.79 Å that are opposed in this order have a mean cosine of +1.00.", "In a classical Monte Carlo (UppASD) the cooled state orders at 141 K, against 380 K in mean field. Since that state isn't the collinear order that was calculated, neither of its temperatures is given as a value.", "The response is on a k-mesh of 45 points, with a smearing of 0.05 eV.", "With the same couplings, quantum spins that all had one S would have mean-field and Curie–Weiss temperatures (S + 1)/S times as large as these classical ones. But the model's moments differ in size, and if the real spins do too, no such factor holds.", "For Cr, Mn, Fe and Ni, r²SCAN's couplings are usually too strong (judging by Alaei et al., arXiv:2504.15764). Classical spins order too low, which partly hides that in the temperature."]}, "run_times": {"this_property": ["r²SCAN single point (37 atoms, 36 k-points, spin-polarised, light settings): 75 s on 16 vCPUs (AMD EPYC).", "r²SCAN single point with exchange couplings (37 atoms, 45 k-points, spin-polarised): 25 min on 16 vCPUs (Intel Xeon).", "UppASD, classical Heisenberg Monte Carlo temperature scan with the model's ground state (8 spins and 692 couplings per cell, supercells of some thousands of spins): 3.6 min on 2 vCPUs (AMD EPYC).", "Together these used 7.1 vCPU-hours."]}}